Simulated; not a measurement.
{"formula": "C26H32N2NiO2S4", "space_group": "P-1", "property": "refractive index and optical absorption", "method": {"name": "r²SCAN+rVV10 by independent particles, moved to HSE06's gap, without excitons, local fields, phonons or spin–orbit coupling", "program": "dft"}, "notes": ["The onsets rest on HSE06's gap, which is too narrow in such crystals, and leave out excitons, which lower a real edge and so take back much of that error, or reverse it. In our two tests, that gap lay 0.3 and 0.4 eV above the measured edge of absorption.", "Coordinates of k are in the reciprocal axes of the conventional cell."], "caution": "Some of these results are doubtful; see the notes after them.", "values": {"refractive_index_at_long_wavelengths": 1.79, "electronic_permittivity": 3.19, "refractive_index_at_589_nm": 1.83, "refractive_index_at_589_nm_by_polarisation": {"at 44° from c": 1.6, "at 23° from a": 1.91, "at 45° from b": 1.96}, "birefringence_at_long_wavelengths": 0.314, "birefringence_at_589_nm": 0.359, "abbe_number": 22, "onset_of_direct_absorption_at_1_per_μm_eV": 3.33, "onset_above_band_gap_eV": 0.01, "onset_of_direct_absorption_at_10_per_μm_eV": 3.97, "direct_absorption_at_589_nm_per_μm": 0, "efficiency_of_an_ideal_solar_cell_0.5_μm_thick_by_direct_absorption_percent": 1.6}, "structure": {"cell": {"a": 6.296, "b": 7.533, "c": 14.443, "alpha": 94.76, "beta": 97.59, "gamma": 108.23}, "sites": [["N", "2i", 0.3157, 0.2022, 0.7633], ["H", "2i", -0.0144, 0.7358, 0.4826], ["H", "2i", -0.0165, 0.3219, 0.6835], ["H", "2i", 0.0029, 0.2726, 0.859], ["H", "2i", 0.0708, 0.9609, 0.6283], ["H", "2i", 0.1625, 0.5362, 0.6541], ["H", "2i", 0.1977, 0.4511, 0.9447], ["H", "2i", 0.2586, 0.0706, 0.3181], ["H", "2i", 0.2766, 0.6037, 0.437], ["H", "2i", 0.3266, 0.6452, 0.8202], ["H", "2i", 0.3194, 0.2736, 0.6268], ["H", "2i", 0.3421, 0.1875, 0.9076], ["H", "2i", 0.3452, 0.3015, 0.4612], ["H", "2i", 0.3518, 0.8057, 0.2418], ["H", "2i", 0.4741, 0.0199, 0.8143], ["H", "2i", 0.5035, 0.4529, 0.7146], ["H", "2i", 0.5209, 0.4016, 0.879], ["Ni", "1a", 0, 0, 0], ["C", "2i", -0.0064, 0.7255, 0.8718], ["C", "2i", 0.151, 0.7767, 0.5265], ["C", "2i", 0.1496, 0.4317, 0.7029], ["C", "2i", 0.169, 0.3829, 0.8723], ["C", "2i", 0.1726, 0.5224, 0.8025], ["C", "2i", 0.1985, 0.9036, 0.6082], ["C", "2i", 0.3141, 0.7022, 0.5009], ["C", "2i", 0.3347, 0.3423, 0.6981], ["C", "2i", 0.3508, 0.2934, 0.8597], ["C", "2i", 0.425, 0.1144, 0.3617], ["C", "2i", 0.412, 0.9608, 0.6645], ["C", "2i", 0.4738, 0.2438, 0.4424], ["C", "2i", 0.4722, 0.0982, 0.7536], ["O", "2i", 0.0209, 0.407, 0.195], ["S", "2i", 0.2232, 0.1876, 0.1219], ["S", "2i", 0.215, 0.8339, 0.9607]], "relaxed_in": "r²SCAN+rVV10", "starting_structure": "a measured one from the Crystallography Open Database"}, "ground_state": {"method": "r²SCAN+rVV10", "program": "dft", "energy_above_hull_meV_per_atom": 169, "magnetic_order": "none"}, "notes_on_the_results": {"notes": ["The shift to HSE06's gap, of 1.52 eV, is probably set by d or f levels. It would then be false for the other transitions, and this spectrum far from the real one.", "Every transition is moved up by 1.52 eV, which makes the least direct gap 3.33 eV, as in HSE06. That is also its band gap, to within 0.02 eV.", "The transition across r²SCAN+rVV10's least direct gap, at a point near k = (0.3, 0.25, 0.2), is weak: its Kane energy 2|p|²/m is 0.03 eV, as a mean over polarisations. No transition at that point up to 3.0 eV higher has a mean Kane energy of 1 eV.", "Some polarisation reaches 1 per μm at 3.33 eV, and each has done so by 3.73 eV. But they don't all reach it at once until 5.26 eV.", "Up to 10 eV, the mean ε₂, smoothed by 0.1 eV, has 5 peaks, of which the lowest in energy and the most prominent are 1.2 at 4.0 eV, 2.1 at 5.1 eV, 2.1 at 5.6 eV and 5.7 at 6.8 eV.", "If this gap lies between the filled and the empty d levels of Ni, HSE06 may overstate it, since in pyrite it sets such levels over 1 eV farther apart than GW does (Zhang and Jiang, 2021, Front. Chem. 9, 747972). The onsets would then be too high, and the index too low.", "The remaining notes are on the crystal's structure and ground state.", "Its volume ends 8% smaller than in the measured structure from which it began. The calculation leaves out thermal and zero-point expansion.", "In our tests on crystals of molecules, so narrow a gap in r²SCAN+rVV10 was typically 40 to 50% narrower than HSE06's."], "on_the_method": {"known_error": "In our test on pyrite, in which so large a shift was set by d levels, this method put the edge of absorption over 1 eV too high."}}, "run_times": {"this_property": ["HSE06 single point with band energies (67 atoms, 18 k-points, bands at 9 k-points): 44 s on 32 vCPUs (Intel Xeon).", "r²SCAN+rVV10 single point with independent-particle optics (67 atoms, 30 k-points, 263 bands, k·p interpolation between the k-points): 50 s on 16 vCPUs (Intel Xeon).", "r²SCAN+rVV10 single point with independent-particle optics (67 atoms, 30 k-points, 1 k-point for the optics, 91 empty bands): 64 s on 16 vCPUs (Intel Xeon).", "Together these used 54 vCPU-minutes."]}}